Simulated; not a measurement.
{"formula": "Sc2HfZnN", "space_group": "P4/mmm", "property": "optical response and colour of a metal", "method": {"name": "r²SCAN", "program": "dft", "known_error": "In our tests on 21 metals, its reflectance near 633 nm missed the measured one by 4 percentage points in the median, but by 19 to 28 in copper, TiN and AuAl₂, and in an earlier test by 38 in VN."}, "notes": ["The spectrum is that of independent particles, without local fields or spin–orbit coupling. The free electrons' damping isn't calculated, but taken as 0.1 eV. The transitions between bands are smeared by 0.1 eV, and their lifetimes, which would smooth peaks and dips, are left out.", "A reflectance is a flat surface's at normal incidence, and the colour is that of its mirror reflection in daylight. They and ε are means over polarisations. The film is free-standing and has that mean ε, and the sunlight is AM1.5G. The sphere is far smaller than the wavelength, and a value for a range is a mean over photon energy. The dip is the lowest clear local minimum from 390 to 750 nm, and its place is only rough.", "The lowest plasmon is taken as the first energy at which ε₁ rises through zero with an ε₂ under 2, or under 5 if that zero is sharp. The strongest peak of energy loss can lie far higher."], "structure": {"cell": {"a": 4.359, "c": 4.387}, "sites": [["Sc", "2e", 0, 0.5, 0.5], ["Hf", "1a", 0, 0, 0], ["Zn", "1c", 0.5, 0.5, 0], ["N", "1b", 0, 0, 0.5]], "relaxed_in": "r²SCAN", "starting_structure": "a calculated one from the Alexandria database"}, "values": {"unscreened_plasma_energy_of_free_electrons_eV": 3.25, "least_unscreened_plasma_energy_over_polarisations_eV": 2.92, "polarisation_of_plasmon_and_onset": "along c", "lowest_plasmon_eV": 0.8, "interband_onset_eV": null, "width_of_clear_window_above_plasmon_eV": 0.0, "reflectance_percent": {"450 nm": 53, "550 nm": 52, "633 nm": 45, "650 nm": 46}, "permittivity_at_633_nm": {"ε1": 9.5, "ε2": 17}, "dip_in_reflectance": {"wavelength_nm": 610, "reflectance_percent": 44}, "interband_ε2": {"0.5 eV": 1.9, "0.75 eV": 4.3, "1 eV": 11, "1.25 eV": 14, "1.5 eV": 17, "2 eV": 16, "3 eV": 15, "5 eV": 5.3}, "colour_CIELAB": {"L*": 76, "a*": -6, "b*": -4, "C*": 7}, "sunlight_absorbed_by_an_opaque_piece_percent": 52, "daylight_through_a_10_nm_film_percent": 20, "width_of_hyperbolic_range_eV": 0.05, "absorption_of_a_small_sphere_in_water_um2_per_um3": {"400 to 700 nm": 12, "700 to 1350 nm": 3.9}, "mean_interband_ε2_from_800_to_2500_nm": 9.8}, "ground_state": {"method": "r²SCAN", "program": "dft", "energy_above_hull_meV_per_atom": 49, "magnetic_order": "none"}, "notes_on_the_results": {"notes": ["The free electrons' plasma energy is 3.25 eV (2.9 across c and 3.8 along c). The plasmon is given for light polarised along c, where the crystal conducts best. With the transitions between bands, the lowest plasmon lies at 0.80 eV, where that polarisation's ε₁ rises through zero and ε₂, with the free electrons' part, is 4.7. With such a loss a zero counts only if its width is under a fifth of its energy, and this one's width is 0.12 eV, which depends on the assumed damping. By axis, the lowest plasmons are: none under 8 eV (a zero at 0.57 eV is too damped) across c and 0.80 eV along c.", "Up to 8 eV, the mean ε₂ of the transitions between bands has local peaks of 20 at 1.7 eV, 26 at 2.4 eV, 11 at 4.1 eV and 9.8 at 6.0 eV. For light polarised along c, the ε₂ of the transitions between bands is already over 1 at 0.3 eV, the lowest energy that is looked at, so no onset is given. But it falls under 1 higher up. Counting only energies below 5 eV, it stays there longest from 0.34 eV, and that stretch ends at 0.69 eV. It is over 1 at the plasmon, so no clear window, in which it would stay under 1, opens there.", "At 633 nm, depending on the polarisation, it reflects 48% across c and 41% along c, a contrast of 6 points by the unrounded values.", "Between 0.5 and 5 eV, a small sphere of it in water absorbs with its most prominent peak at 4.40 eV, where its cross-section for each volume is 67 μm² per μm³ and ε is −1.2 + 5.7i for the polarisation that absorbs most. The sphere's plasmon needs ε₁ near −3.5 and a small ε₂.", "From 0.68 eV to 0.73 eV the crystal is hyperbolic: ε₁ is negative for one polarisation and positive for another, and in both larger in size than ε₂. The loss matters least at 0.72 eV, where ε is 10 + 7.7i across c and −6.6 + 5.0i along c. Its lower end is set by the positive ε₁, and just beyond it ε is 7.3 + 7.7i across c. Its upper end is set by the negative ε₁, and just beyond it ε is −4.8 + 4.9i along c."]}, "run_times": {"this_property": ["r²SCAN single point with independent-particle optics (5 atoms, 686 k-points, 75 bands, k·p interpolation between the k-points): 45 s on 4 vCPUs (AMD EPYC)."]}}